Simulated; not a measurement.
{"formula": "K3NaNp2Te6", "space_group": "C2/m", "property": "Bader charges", "method": {"name": "r²SCAN+rVV10, with Bader's analysis of the density", "program": "our DFT code", "known_error": "In our tests on over 100 crystals, our DFT code's and VASP's mean charges of an element differed by 0.01 e in the median, and by about 0.3 e at most, in perchlorates, where our DFT code's match a calculation with all the electrons."}, "notes": ["A Bader charge is not an oxidation state: in a salt it's usually smaller, and in an alloy it also counts how the atoms share the space.", "Our own script averages the atoms' charges, and gives any maximum of the density on a bond between two like atoms of a non-metal or metalloid to those atoms.", "The values leave out spin–orbit coupling.", "The remaining notes are on the crystal's structure and ground state.", "A partly filled 5f shell has several states in r²SCAN, and a calculation can end in one that is up to 0.1 eV per atom above the lowest, with another gap and another ranking of the magnetic orders.", "The ground state's moments on neptunium are the spins alone, without the orbital moments that spin–orbit coupling brings. The real moments on neptunium, and their order, may be quite different, or they may vanish.", "With moments on an open 5f shell, the gap in r²SCAN+rVV10 was typically one to two thirds of HSE06's in our tests, both without spin–orbit coupling, which may narrow them.", "With spin–orbit coupling a gap in r²SCAN+rVV10 is usually too narrow, so it needn't be nearer the real one than the gap without.", "r²SCAN+rVV10 can choose the wrong magnetic order, or give one to a crystal that really has none."], "caution": "Some of these results are doubtful; see the notes after them.", "values": {"mean_charges_e": null}, "structure": {"cell": {"a": 7.874, "b": 13.629, "c": 8.445, "beta": 108.02}, "sites": [["K", "2a", 0, 0, 0], ["K", "4g", 0, 0.3417, 0], ["Na", "2d", 0, 0.5, 0.5], ["Np", "4h", 0, 0.1677, 0.5], ["Te", "4i", 0.2186, 0, 0.7088], ["Te", "8j", 0.2476, 0.3237, 0.7132]], "relaxed_in": "r²SCAN+rVV10", "starting_structure": "a calculated one from the Alexandria database"}, "ground_state": {"method": "r²SCAN+rVV10", "program": "our DFT code", "energy_above_hull_meV_per_atom": 0, "magnetic_order": "antiferromagnetic"}, "notes_on_the_results": {"notes": ["A run for this analysis departs from the ground state's: a moment differs by 0.16 μB. So one of the two isn't converged, or they are in different states. For that reason its figures, which follow, don't count as the crystal's values.", "Bader charges, in e, as each element's mean: K +0.79, Na +0.85, Np +1.69 and Te −1.10.", "The atoms' regions have mean volumes, in Å³, of: K 22.5, Na 10.3, Np 22.7 and Te 51.2.", "The remaining notes are on the crystal's structure and ground state.", "The ground state's band edges weren't searched for again with spin–orbit coupling, so its gap with that may be too wide."]}, "run_times": {"this_property": ["Our DFT code, r²SCAN+rVV10 single point with Bader charges (24 atoms, 48 k-points, spin-polarised): 12 min on 16 vCPUs (AMD EPYC)."]}}